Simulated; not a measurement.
{"formula": "Cs3Au2Br11", "space_group": "P2_1/c", "property": "spin–orbit splittings at the band edges", "method": {"name": "r²SCAN with spin–orbit coupling", "program": "dft", "known_error": "In our tests on 11 semiconductors with no atom heavier than tellurium, r²SCAN's split-off energies were typically 5% under the measured ones (in Carrier and Wei, arXiv:cond-mat/0403409), while its gaps are usually too narrow, and its spin splittings have had only one test against measurement (Sakano et al., arXiv:1205.3005)."}, "notes": ["The bands, and so the gap, were made self-consistent with spin–orbit coupling, with no atom moved.", "The crystal has an inversion, which with time reversal keeps every level twofold, so no band's spins are split.", "Coordinates of k are in the reciprocal axes of the conventional cell.", "The remaining notes are on the crystal's structure and ground state.", "In our tests on compounds of Rh, Ir, Pd, Pt or Au with oxygen or a halogen, the gap in r²SCAN+rVV10 was typically 30 to 50% narrower than HSE06's, which may itself be too wide."], "structure": {"cell": {"a": 7.619, "b": 15.899, "c": 18.333, "beta": 93.95}, "sites": [["Cs", "4e", 0.2381, 0.0186, 0.4024], ["Cs", "4e", 0.2557, 0.1335, 0.9257], ["Cs", "4e", 0.2544, 0.7292, 0.3267], ["Au", "4e", 0.2443, 0.5027, 0.6706], ["Au", "4e", 0.2619, 0.688, 0.0682], ["Br", "4e", 0.0131, 0.5637, 0.7405], ["Br", "4e", 0.018, 0.0665, 0.0899], ["Br", "4e", 0.0241, 0.7025, 0.1505], ["Br", "4e", 0.069, 0.1712, 0.5677], ["Br", "4e", 0.2381, 0.2364, 0.6812], ["Br", "4e", 0.2559, 0.6601, 0.5436], ["Br", "4e", 0.262, 0.5365, 0.0926], ["Br", "4e", 0.4016, 0.1941, 0.2924], ["Br", "4e", 0.471, 0.5744, 0.7492], ["Br", "4e", 0.4741, 0.0571, 0.0982], ["Br", "4e", 0.5002, 0.6715, 0.9858]], "relaxed_in": "r²SCAN+rVV10", "starting_structure": "a measured one from the Crystallography Open Database"}, "values": {"r²SCAN_gap_without_the_coupling_eV": 1.45, "r²SCAN_gap_with_the_coupling_eV": 1.36, "valence_top_at": "zone-boundary point k = (0, 0.5, 0.5)", "conduction_bottom_at": "zone-boundary point k = (0.5, 0, 0)", "valence_spin_splitting_meV": 0, "valence_spin_splitting_coefficient_α_eV_Å": 0, "conduction_spin_splitting_meV": 0, "conduction_spin_splitting_coefficient_α_eV_Å": 0}, "ground_state": {"method": "r²SCAN+rVV10", "program": "dft", "energy_above_hull_meV_per_atom": 0, "magnetic_order": "none"}, "notes_on_the_results": {"notes": ["Without the coupling, neither edge is a threefold level that lies clear of the other bands, so no split-off energy is given."]}, "run_times": {"this_property": ["r²SCAN single point, 2 runs (64 atoms): 21 s (4 k-points) and 51 s (20 k-points) on 16 vCPUs (Intel Xeon).", "r²SCAN single point with band energies, 2 runs (64 atoms, 4 k-points): 58 s (bands at 51 k-points) and 62 s (bands at 48 k-points) on 16 vCPUs (AMD EPYC).", "r²SCAN+SOC single point with band energies (64 atoms, 4 k-points, with a search for the band edges over many further k-points): 2.6 min on 16 vCPUs (Intel Xeon).", "Together these used 93 vCPU-minutes."]}}